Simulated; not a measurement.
{"formula": "Cs4ThMo4O16", "space_group": "P2/c", "property": "refractive index and optical absorption", "method": {"name": "r²SCAN by independent particles, moved to HSE06's gap, without excitons, local fields, phonons or spin–orbit coupling", "program": "dft", "known_error": "In our tests on 54 crystals with direct gaps over 1.2 eV, it missed the refractive index measured below the gap by 3% on average, while Abbe numbers were about a quarter too high, and absorption near the edge was often only half the measured."}, "notes": ["The onsets share the error of HSE06's gap. In our tests on 35 oxides of early transition metals to which it gave over 4 eV, HSE06's gap was always wider than the measured one, mostly an edge of absorption, by 1.0 eV on average.", "The remaining notes are on the crystal's structure and ground state.", "In a wide-gap oxide of Ti, V, Nb, Ta, Mo or W, the gap in r²SCAN is typically 0 to 15% below the measured edge of absorption, by our tests."], "structure": {"cell": {"a": 12.74, "b": 6.637, "c": 11.504, "beta": 90.08}, "sites": [["Cs", "4g", 0.2105, 0.2493, 0.0823], ["Cs", "4g", 0.4491, 0.2361, 0.4172], ["Th", "2e", 0, 0.7553, 0.25], ["Mo", "4g", 0.0976, 0.2558, 0.4195], ["Mo", "4g", 0.3221, 0.2795, 0.7495], ["O", "4g", 0.0144, 0.4556, 0.3724], ["O", "4g", 0.0538, 0.1601, 0.5559], ["O", "4g", 0.098, 0.0591, 0.3144], ["O", "4g", 0.18, 0.319, 0.7502], ["O", "4g", 0.2239, 0.345, 0.4363], ["O", "4g", 0.3567, 0.0694, 0.6651], ["O", "4g", 0.3691, 0.2403, 0.8913], ["O", "4g", 0.3804, 0.4955, 0.69]], "relaxed_in": "r²SCAN", "starting_structure": "a measured one from the Crystallography Open Database"}, "values": {"refractive_index_at_long_wavelengths": 1.87, "electronic_permittivity": 3.49, "refractive_index_at_589_nm": 1.91, "birefringence_at_long_wavelengths": 0.009, "birefringence_at_589_nm": 0.01, "abbe_number": 32, "onset_of_direct_absorption_at_1_per_μm_eV": 5.27, "onset_above_band_gap_eV": 0.12, "onset_of_direct_absorption_at_10_per_μm_eV": 5.65, "direct_absorption_at_589_nm_per_μm": 0, "efficiency_of_an_ideal_solar_cell_0.5_μm_thick_by_direct_absorption_percent": 0.0}, "ground_state": {"method": "r²SCAN", "program": "dft", "energy_above_hull_meV_per_atom": 0, "magnetic_order": "none"}, "notes_on_the_results": {"notes": ["Every transition is moved up by 1.04 eV, which makes the least direct gap 5.15 eV, as in HSE06. That is also its band gap.", "The transition across r²SCAN's least direct gap, at Γ, is forbidden or nearly so: its Kane energy 2|p|²/m is under 0.01 eV. The first transition at that point whose mean Kane energy is 1 eV or more lies 0.85 eV higher.", "The polarisations' onsets lie close together: their spread, from where one reaches 1 per μm to where all do, is 0.02 eV.", "Up to 12 eV, the mean ε₂, smoothed by 0.1 eV, has peaks of 7.7 at 6.3 eV and 5.0 at 9.1 eV."]}, "run_times": {"this_property": ["HSE06 single point with band energies (50 atoms, 8 k-points, bands at 6 k-points): 55 s on 32 vCPUs (AMD EPYC).", "r²SCAN single point with independent-particle optics (50 atoms, 24 k-points, 12-point k-mesh for the optics, 451 bands, k·p interpolation between the k-points): 91 s on 16 vCPUs (AMD EPYC).", "r²SCAN single point with independent-particle optics (50 atoms, 24 k-points, 1 k-point for the optics, 163 empty bands): 63 s on 16 vCPUs (AMD EPYC).", "Together these used 70 vCPU-minutes."]}}